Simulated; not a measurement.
{"formula": "BaZnSbF", "space_group": "P4/nmm", "property": "surface energy and work function", "of": {"face": "(1 0 0)", "termination": "BaZnSbF, with BaZnSbF at 2.22 Å beneath it as cut"}, "method": {"name": "r²SCAN on a slab", "program": "dft", "known_error": "In our r²SCAN tests, work functions were 0.2 eV too low on average and up to 0.7 (37 faces of 16 crystals), and five elements' mean surface energies within 21% of measurement; compounds' are untested."}, "notes": ["Those differ slightly, which adds to the error of any difference between the runs, and can by itself fail a check.", "The surface stress is rough: in our test on one face of a metal, it went from 0.8 to 1.9 N/m with the mesh and the thickness.", "The cut breaks 9.2 Ba–Sb (3.63 Å), 4.6 Ba–F (2.66 Å), 4.6 Zn–Sb (2.75 Å) and 4.6 Zn–Zn (3.14 Å) bonds per nm², for the two new faces together.", "The slab is bare and stoichiometric. A learned potential (PET-OMat) chose its cut and starting positions, from which r²SCAN relaxed it. A reconstruction may have been missed, and no other thickness was tried.", "The values leave out spin–orbit coupling."], "caution": "Some of these results are doubtful; see the notes after them.", "values": {"surface_energy_J_per_m2": 0.54, "work_function_eV": null, "tensile_surface_stress_averaged_over_directions_N_per_m": 0.4, "outer_atoms_move_out_from_slab_middle_A": {"Ba": -0.15, "Zn": -0.4, "Sb": 0.22, "F": -0.04}}, "structure": {"origin_choice": 2, "cell": {"a": 4.445, "c": 9.798}, "sites": [["Ba", "2c", 0.25, 0.25, 0.351], ["Zn", "2a", 0.75, 0.25, 0], ["Sb", "2c", 0.25, 0.25, 0.8349], ["F", "2b", 0.75, 0.25, 0.5]], "relaxed_in": "r²SCAN", "starting_structure": "a measured one from the Crystallography Open Database", "slab": {"atoms": 24, "thickness_A": 13.3, "surface_cell": {"a": 4.44, "b": 9.8, "gamma": 90.0}}}, "ground_state": {"method": "r²SCAN", "program": "dft", "energy_above_hull_meV_per_atom": 0, "magnetic_order": "none"}, "notes_on_the_results": {"notes": ["The crystal has next to no gap, but the slab has one of 0.44 eV, and its Fermi level is taken at the middle of that. So its levels are unreliable, and aren't given as values.", "The remaining notes are on the crystal's structure and ground state.", "The ground state's bands, in r²SCAN, touch or overlap only slightly, and that functional can close a real gap."]}, "run_times": {"this_property": ["The learned potential PET-OMat, first guess at the structure, which DFT may not use (8 atoms): 7 s on 4 vCPUs (AMD EPYC).", "The learned potential PET-OMat, screening and relaxations of candidate slabs, 3 runs (at most 112 atoms): from 25 s (1 face) to 3.0 min (13 faces) on 16 vCPUs, summing to 3.9 min.", "r²SCAN relaxation in a fixed cell, 2 runs (cell with vacuum, 5 steps): 38 s (24 atoms, 36 k-points) and 44 s (32 atoms, 27 k-points) on 16 vCPUs (AMD EPYC).", "r²SCAN single point, 4 runs: from 15 s (16 atoms, 567 k-points) to 43 s (32 atoms, 65 k-points, cell with vacuum) on 16 vCPUs (AMD EPYC), summing to 1.9 min.", "r²SCAN single point (8 atoms, 1,170 k-points): 41 s on 4 vCPUs (AMD EPYC).", "r²SCAN single point with band energies, 2 runs (bands at 21 k-points, cell with vacuum): 44 s (24 atoms, 78 k-points) and 61 s (32 atoms, 65 k-points) on 16 vCPUs (AMD EPYC).", "r²SCAN relaxation in a fixed cell (32 atoms, 36 k-points, cell with vacuum, 6 steps): 5.8 min on 16 vCPUs (AMD EPYC).", "r²SCAN single point (32 atoms, 81 k-points, cell with vacuum): 86 s on 16 vCPUs (AMD EPYC).", "Together these used 4.3 vCPU-hours.", "These runs were for 3 cuts of its faces together."]}}